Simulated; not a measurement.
{"formula": "Zn6Ga2Al", "space_group": "P-1", "property": "optical response and colour of a metal", "method": {"name": "r²SCAN", "program": "dft", "known_error": "In our tests on 21 metals, its reflectance near 633 nm missed the measured one by 4 percentage points in the median, but by 19 to 28 in copper, TiN and AuAl₂, and in an earlier test by 38 in VN."}, "notes": ["The spectrum is that of independent particles, without local fields or spin–orbit coupling. The free electrons' damping isn't calculated, but taken as 0.1 eV. The transitions between bands are smeared by 0.1 eV, and their lifetimes, which would smooth peaks and dips, are left out.", "A reflectance is a flat surface's at normal incidence, and the colour is that of its mirror reflection in daylight. They and ε are means over polarisations. The film is free-standing and has that mean ε, and the sunlight is AM1.5G. The sphere is far smaller than the wavelength, and a value for a range is a mean over photon energy. The dip is the lowest clear local minimum from 390 to 750 nm, and its place is only rough.", "The lowest plasmon is taken as the first energy at which ε₁ rises through zero with an ε₂ under 2, or under 5 if that zero is sharp. The strongest peak of energy loss can lie far higher. Over 8 eV ε₁ often grazes zero, so the plasmon can be many eV wide, and another zero could have counted. Its energy hasn't been tested against measurement.", "The remaining notes are on the crystal's structure and ground state.", "The crystal's structure is within 0.1 Å of space group C2/m."], "values": {"unscreened_plasma_energy_of_free_electrons_eV": 9.77, "least_unscreened_plasma_energy_over_polarisations_eV": 8.74, "polarisation_of_plasmon_and_onset": "in the direction in which the crystal conducts best", "lowest_plasmon_eV": 13.27, "interband_onset_eV": null, "reflectance_percent": {"450 nm": 85, "550 nm": 83, "633 nm": 83, "650 nm": 83}, "permittivity_at_633_nm": {"ε1": -34, "ε2": 26}, "dip_in_reflectance": {"wavelength_nm": 610, "reflectance_percent": 82}, "interband_ε2": {"0.5 eV": 162, "0.75 eV": 78, "1 eV": 41, "1.25 eV": 35, "1.5 eV": 30, "2 eV": 25, "3 eV": 9.9, "5 eV": 1.5}, "plasmonic_quality_−ε1/ε2_at_633_nm": 1.3, "colour_CIELAB": {"L*": 93, "a*": 0, "b*": -1, "C*": 1}, "sunlight_absorbed_by_an_opaque_piece_percent": 13, "daylight_through_a_10_nm_film_percent": 10, "width_of_hyperbolic_range_eV": 0.0, "absorption_of_a_small_sphere_in_water_um2_per_um3": {"400 to 700 nm": 4.6, "700 to 1350 nm": 1.1}, "mean_interband_ε2_from_800_to_2500_nm": 60}, "structure": {"cell": {"a": 2.85, "b": 6.379, "c": 7.684, "alpha": 89.23, "beta": 100.41, "gamma": 90.3}, "sites": [["Zn", "2i", 0.1188, 0.3225, 0.2377], ["Zn", "2i", 0.2243, 0.6659, 0.4504], ["Zn", "2i", 0.3326, 0.0065, 0.6628], ["Ga", "2i", 0.4436, 0.3419, 0.8823], ["Al", "1a", 0, 0, 0]], "relaxed_in": "r²SCAN", "starting_structure": "a calculated one from the Alexandria database"}, "ground_state": {"method": "r²SCAN", "program": "dft", "energy_above_hull_meV_per_atom": 55, "magnetic_order": "none"}, "notes_on_the_results": {"notes": ["The free electrons' plasma energy is 9.77 eV (10.4 at 20° from c, 10.1 at 6° from a and 8.7 at 12° from b). The plasmon is given for light polarised in the direction in which the crystal conducts best. With the transitions between bands, the lowest plasmon lies at 13.27 eV, where that polarisation's ε₁ rises through zero and ε₂, with the free electrons' part, is 0.50.", "For light polarised in the direction in which the crystal conducts best, the ε₂ of the transitions between bands is already over 1 at 0.3 eV, the lowest energy that is looked at, so no onset is given. A clear window, in which it stays under 1 just above the plasmon, is looked for only where the plasmon lies under 5 eV.", "At 633 nm, by axis, ε is −41 + 21i along a, −37 + 25i at 45° from c and −23 + 31i at 44° from b. Depending on the polarisation, the reflectance runs from 77 to 88%, a contrast of 11 points.", "The absorption of a small sphere of it in water has no strong, clear peak between 0.5 and 5 eV, but rises to 38 μm² per μm³ by 5 eV. The sphere's plasmon needs ε₁ near −3.5 and a small ε₂."]}, "run_times": {"this_property": ["r²SCAN single point with independent-particle optics (9 atoms, 450 k-points, 225-point k-mesh for the optics, 96 bands, k·p interpolation between the k-points): 73 s on 16 vCPUs (AMD EPYC)."]}}